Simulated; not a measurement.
{"material": "amorphous SiO₂/largely crystalline HfO₂ with an oxide layer of 75% Sn and 25% C", "family": "dipole layers between amorphous silica and largely crystalline hafnia", "design": {"dopant": "C", "codopant": "Sn", "share": 75}, "added_cations_1e14_per_cm2": {"C": 1.81, "Sn": 5.44}, "method": "Learned potentials made this structure. NEP89 quenched the two films, and PET-MAD relaxed them, and then, with every mass set to 25 u, melted the middle of the stack at 5000 K, held it at 3200 K for 4.5 ps, cooled it to 1400 K in 9 ps and then to 100 K, and relaxed it. r²SCAN at 500 eV (PAW, Γ point, dipole correction) then relaxed it for up to 12 steps, towards 0.12 eV/Å. Atoms tagged 0 stayed where the potentials put them, and those tagged 2 moved as one body. The undoped stacks' and crystalline oxides' values were calculated beforehand in the DFT code, with the same PAW files. A threshold shift is the vacuum step of a blank, which is the same stack with a layer of HfO₂, less this stack's. In trials with C alone, no chain of bonds joined the silica to the hafnia in 12 of 16 cells. The shift of such a cell is that of two separate faces with the oxide between them, and not of a bonded gate stack. About half of the carbon was free CO₂.", "check_against_measurements": "This method missed its check: for six elements, differences between mean shifts were 0.32 V off, where 0.25 was allowed and predicting no change gives 0.44. That supports a large change's direction, and not its size. The other quantities are unchecked. No measured shift was compared for C. No measured shift was compared for Sn.", "limits": "There is no silicon channel, gate metal or fixed charge, and the layer was put at the interface by hand. The potentials have no explicit long-range electrostatics. PET-MAD's energies favour large dipoles more than r²SCAN's do, so it probably exaggerates differences between layers. The slab's free faces can set its gap. The melt's height is fixed by an assumed volume for each oxide, which the added thickness mostly repeats.", "note": "This is one small glass. Its step scatters from glass to glass by 0.6 to 1.2 V, depending on the layer, so only the mean of many is a prediction. A state's shares are as the DFT code divides it among the atoms, and another division would give other shares.", "zero_of_the_shifts": "The blank only adds HfO₂ to HfO₂, which should shift nothing, yet its vacuum step lies 0.26 ± 0.05 V from that of the stack with no layer, for an unknown cause. So the zero of these shifts is unsure by about that much, and those from the blank were mostly more negative than the measured ones. This layer's mean shift is negative from the blank and positive from the stack with no layer, so the calculation doesn't show which way it moves a threshold.", "threshold_shift_of_all_cells_V": {"mean": -0.036, "standard_error": 0.083, "cells": 109, "mean_from_the_stack_with_no_layer": 0.243}, "r2SCAN": {"vacuum_step_hafnia_less_silica_eV": -2.449, "slab_gap_eV": 2.286, "highest_filled_state_shares": {"O": 0.57, "Si": 0.0, "Hf": 0.03, "C": 0.01, "Sn": 0.39}, "lowest_empty_state_shares": {"O": 0.55, "Si": 0.01, "Hf": 0.08, "C": 0.01, "Sn": 0.36}, "threshold_shift_V": 0.609, "largest_force_left_eV_per_angstrom": 0.347, "dopants": {"C": {"effective_coordination_number": 2.49, "oxygen_bond_angstrom": 1.224, "share_of_its_oxygens_on_Si": 0.0, "share_of_its_oxygens_on_Hf": 0.0}, "Sn": {"effective_coordination_number": 4.2, "oxygen_bond_angstrom": 2.023, "share_of_its_oxygens_on_Si": 0.25, "share_of_its_oxygens_on_Hf": 0.54}}, "Si_O_Si_bridges": 44, "oxygens_on_one_Si": 8, "O_O_bonds": 1}, "structure_from_the_learned_potentials": {"cell_angstrom": [10.5, 10.5, 30.0], "elements": "O Si O Si O O Si Si O Si O Si O O O O Si O O O O Si Si O O O Si O O O O O Si O O O O Si O O O O Si O O Si Si Si O O O Si O O Si O O O O O O Si Si O O O O O Si Si Si Si O Hf O O Hf O O O Hf Hf O O O Hf O Hf O Hf O O Hf O O O O Hf O O O O O Hf Hf O O Hf Hf O O Hf Hf O Hf O O Hf O O O O O O O O Hf O Hf O Hf O O O O O O Hf O O O Hf Hf Hf C O O O O Sn O C O Sn O O O O O Sn Sn O O O Sn Sn O O", "tags": "001110000111110001010111100110010101011101101011111100110110000000000011112222222112121111212222121111112121222222222121111222211122121211112111111111111111111111111111", "positions_angstrom": [[10.264, 2.8, 5.645], [2.263, 7.018, 7.189], [1.366, 8.492, 13.118], [4.646, 3.483, 13.723], [4.111, 7.571, 10.956], [3.798, 2.827, 8.434], [10.419, 5.594, 7.685], [8.931, 3.667, 6.154], [3.517, 6.931, 6.186], [3.659, 9.102, 11.42], [4.994, 2.145, 10.3], [3.775, 3.236, 9.983], [3.663, 4.915, 10.08], [4.656, 10.125, 10.696], [2.628, 7.058, 8.77], [5.298, 7.05, 8.01], [6.586, 6.3, 8.602], [5.28, 4.368, 12.474], [7.691, 7.498, 8.667], [7.618, 5.511, 12.547], [1.378, 5.684, 7.006], [10.23, 0.994, 12.61], [9.153, 5.686, 12.065], [9.209, 2.272, 10.023], [0.197, 0.327, 11.217], [4.754, 1.205, 6.493], [3.985, 2.627, 6.83], [7.106, 0.778, 10.507], [0.925, 2.034, 12.945], [5.816, 10.239, 8.463], [1.142, 0.468, 6.275], [3.824, 9.491, 12.987], [9.658, 3.0, 8.715], [3.02, 3.575, 13.436], [2.437, 2.69, 6.281], [0.819, 4.473, 12.197], [10.167, 6.987, 8.461], [6.549, 4.786, 11.532], [1.849, 6.156, 14.141], [0.738, 6.246, 17.553], [7.506, 3.908, 5.367], [2.167, 9.252, 10.79], [5.606, 0.624, 9.916], [3.308, 9.922, 7.585], [8.733, 1.6, 12.434], [5.055, 7.336, 6.423], [0.703, 9.659, 10.234], [9.108, 7.46, 9.536], [6.329, 5.651, 10.137], [4.99, 1.872, 13.636], [9.838, 8.712, 10.244], [1.214, 6.92, 12.831], [1.452, 8.335, 6.681], [1.031, 9.946, 8.682], [3.088, 6.482, 10.262], [2.538, 2.782, 10.942], [5.306, 8.948, 6.199], [1.87, 6.528, 11.372], [4.262, 1.811, 16.52], [5.923, 6.235, 5.557], [10.247, 4.506, 8.867], [1.723, 9.815, 7.26], [6.281, 4.722, 6.129], [6.855, 5.044, 7.618], [4.933, 3.802, 6.201], [8.547, 2.899, 7.536], [9.44, 5.187, 6.464], [0.447, 2.175, 8.13], [0.943, 2.064, 6.56], [4.836, 10.209, 7.158], [1.862, 3.183, 12.37], [8.009, 2.002, 11.054], [4.044, 7.434, 20.635], [0.797, 0.12, 19.113], [0.635, 6.346, 24.569], [0.63, 8.788, 24.631], [9.384, 2.4, 24.208], [2.381, 6.396, 22.61], [4.13, 6.345, 24.568], [2.382, 1.148, 22.626], [2.381, 7.642, 24.2], [2.412, 3.406, 20.408], [2.112, 8.875, 19.095], [9.381, 9.12, 22.818], [7.672, 3.779, 20.951], [5.884, 2.4, 24.208], [2.58, 0.36, 17.968], [5.769, 3.323, 20.44], [2.224, 0.663, 15.09], [0.253, 5.662, 19.31], [5.878, 6.4, 22.61], [1.358, 3.744, 16.028], [0.634, 4.983, 23.092], [2.382, 3.866, 22.811], [7.633, 8.788, 24.633], [0.632, 3.545, 24.627], [5.866, 1.95, 18.889], [9.382, 7.644, 24.201], [0.291, 1.417, 17.43], [9.696, 3.873, 18.882], [8.955, 6.739, 19.45], [9.412, 6.116, 15.622], [4.116, 10.06, 20.959], [9.551, 2.844, 20.779], [4.132, 10.235, 23.109], [0.63, 9.759, 21.045], [9.385, 6.396, 22.614], [2.185, 2.089, 16.712], [7.633, 10.236, 23.111], [5.884, 3.871, 22.813], [7.633, 1.103, 24.586], [2.382, 2.398, 24.209], [0.632, 10.235, 23.109], [9.386, 3.866, 22.809], [7.635, 4.982, 23.09], [0.635, 1.101, 24.585], [4.13, 8.786, 24.629], [9.38, 8.464, 20.458], [4.133, 1.1, 24.584], [0.576, 7.168, 20.686], [4.31, 4.678, 20.945], [7.092, 10.406, 14.695], [2.324, 5.269, 19.487], [5.883, 9.124, 22.821], [7.636, 3.545, 24.623], [5.883, 1.152, 22.626], [5.881, 7.642, 24.2], [7.593, 2.908, 16.627], [4.259, 6.0, 19.18], [7.565, 9.288, 20.921], [4.132, 4.982, 23.092], [2.381, 9.121, 22.818], [5.408, 4.379, 18.575], [9.383, 1.147, 22.628], [4.072, 2.198, 20.781], [7.63, 6.348, 24.564], [3.842, 6.946, 17.549], [2.226, 8.209, 20.905], [0.527, 4.353, 21.024], [4.55, 9.526, 15.855], [4.131, 3.543, 24.625], [5.676, 8.715, 20.359], [3.379, 8.834, 17.285], [4.18, 0.893, 19.201], [9.126, 7.394, 15.82], [10.067, 0.106, 13.941], [9.883, 4.178, 12.188], [2.87, 2.759, 18.564], [8.376, 0.196, 16.602], [4.143, 0.288, 14.454], [8.968, 6.252, 10.58], [7.738, 0.039, 15.635], [10.094, 6.69, 12.862], [9.014, 2.263, 17.782], [5.054, 9.613, 18.672], [9.792, 9.409, 18.837], [6.138, 7.046, 19.296], [5.126, 4.071, 15.174], [9.74, 8.292, 15.189], [0.927, 9.482, 14.744], [0.918, 5.628, 15.748], [7.231, 3.392, 11.118], [1.762, 8.562, 16.209], [0.929, 1.903, 20.293], [7.562, 6.122, 17.98], [5.643, 3.164, 16.928], [8.18, 7.701, 16.614], [8.862, 1.427, 19.552]]}, "structure_after_r2SCAN": {"cell_angstrom": [10.5, 10.5, 30.0], "elements": "O Si O Si O O Si Si O Si O Si O O O O Si O O O O Si Si O O O Si O O O O O Si O O O O Si O O O O Si O O Si Si Si O O O Si O O Si O O O O O O Si Si O O O O O Si Si Si Si O Hf O O Hf O O O Hf Hf O O O Hf O Hf O Hf O O Hf O O O O Hf O O O O O Hf Hf O O Hf Hf O O Hf Hf O Hf O O Hf O O O O O O O O Hf O Hf O Hf O O O O O O Hf O O O Hf Hf Hf C O O O O Sn O C O Sn O O O O O Sn Sn O O O Sn Sn O O", "tags": "001110000111110001010111100110010101011101101011111100110110000000000011112222222112121111212222121111112121222222222121111222211122121211112111111111111111111111111111", "positions_angstrom": [[10.264, 2.8, 5.645], [2.263, 7.018, 7.189], [1.299, 8.319, 12.945], [4.595, 3.279, 13.539], [4.08, 7.426, 10.948], [3.798, 2.827, 8.434], [10.419, 5.594, 7.685], [8.931, 3.667, 6.154], [3.517, 6.931, 6.186], [3.662, 8.969, 11.352], [4.922, 2.025, 10.315], [3.733, 3.142, 9.984], [3.632, 4.818, 10.079], [4.73, 9.968, 10.705], [2.628, 7.058, 8.77], [5.298, 7.05, 8.01], [6.586, 6.3, 8.602], [5.226, 4.219, 12.344], [7.691, 7.498, 8.667], [7.563, 5.394, 12.512], [1.378, 5.684, 7.006], [10.156, 0.931, 12.599], [9.093, 5.59, 12.022], [9.229, 2.215, 10.002], [0.217, 0.282, 11.235], [4.754, 1.205, 6.493], [3.985, 2.627, 6.83], [7.101, 0.725, 10.489], [0.821, 1.996, 12.985], [5.816, 10.239, 8.463], [1.142, 0.468, 6.275], [3.773, 9.285, 12.929], [9.658, 3.0, 8.715], [2.97, 3.418, 13.33], [2.437, 2.69, 6.281], [0.729, 4.338, 11.967], [10.167, 6.987, 8.461], [6.508, 4.712, 11.454], [1.93, 5.932, 13.916], [0.643, 6.033, 17.501], [7.506, 3.908, 5.367], [2.187, 9.2, 10.73], [5.596, 0.547, 9.931], [3.308, 9.922, 7.585], [8.676, 1.562, 12.404], [5.055, 7.336, 6.423], [0.71, 9.624, 10.225], [9.103, 7.445, 9.536], [6.291, 5.64, 10.114], [4.925, 1.669, 13.429], [9.845, 8.684, 10.254], [1.186, 6.734, 12.696], [1.452, 8.335, 6.681], [1.031, 9.946, 8.682], [3.062, 6.378, 10.208], [2.464, 2.653, 10.882], [5.306, 8.948, 6.199], [1.783, 6.407, 11.22], [4.096, 1.471, 16.088], [5.923, 6.235, 5.557], [10.247, 4.506, 8.867], [1.723, 9.815, 7.26], [6.281, 4.722, 6.129], [6.855, 5.044, 7.618], [4.933, 3.802, 6.201], [8.547, 2.899, 7.536], [9.44, 5.187, 6.464], [0.447, 2.175, 8.13], [0.943, 2.064, 6.56], [4.836, 10.209, 7.158], [1.773, 3.07, 12.291], [7.997, 1.961, 10.999], [3.855, 6.827, 20.221], [0.658, -0.415, 18.732], [0.462, 5.701, 24.21], [0.456, 8.143, 24.272], [9.211, 1.755, 23.849], [2.207, 5.75, 22.252], [3.957, 5.7, 24.209], [2.208, 0.503, 22.268], [2.207, 6.996, 23.841], [2.259, 2.841, 20.109], [1.97, 8.387, 18.733], [9.208, 8.475, 22.459], [7.5, 3.21, 20.612], [5.71, 1.755, 23.85], [2.468, -0.129, 17.607], [5.596, 2.778, 20.094], [2.092, 0.329, 14.892], [0.052, 5.12, 19.033], [5.705, 5.754, 22.251], [1.509, 3.662, 16.01], [0.461, 4.338, 22.734], [2.208, 3.221, 22.452], [7.459, 8.143, 24.274], [0.459, 2.9, 24.268], [5.676, 1.417, 18.532], [9.208, 6.999, 23.842], [0.165, 0.97, 17.055], [9.53, 3.323, 18.542], [8.743, 6.203, 19.123], [9.626, 6.03, 15.469], [3.92, 9.425, 20.62], [9.38, 2.262, 20.41], [3.958, 9.59, 22.75], [0.466, 9.217, 20.67], [9.211, 5.751, 22.255], [2.031, 1.796, 16.44], [7.46, 9.591, 22.752], [5.71, 3.226, 22.455], [7.46, 0.458, 24.227], [2.209, 1.753, 23.85], [0.458, 9.59, 22.75], [9.212, 3.221, 22.45], [7.462, 4.337, 22.731], [0.462, 0.456, 24.226], [3.957, 8.141, 24.27], [9.225, 7.933, 20.072], [3.96, 0.455, 24.225], [0.406, 6.636, 20.368], [4.131, 4.116, 20.581], [7.017, 9.847, 14.403], [2.14, 4.637, 19.124], [5.71, 8.479, 22.462], [7.462, 2.9, 24.264], [5.709, 0.507, 22.268], [5.708, 6.997, 23.841], [7.464, 2.401, 16.255], [4.037, 5.425, 18.752], [7.386, 8.694, 20.552], [3.958, 4.337, 22.733], [2.208, 8.476, 22.459], [5.263, 3.859, 18.248], [9.21, 0.502, 22.269], [3.945, 1.617, 20.513], [7.457, 5.703, 24.205], [3.517, 6.369, 17.123], [2.076, 7.669, 20.518], [0.362, 3.762, 20.695], [4.437, 9.208, 15.631], [3.958, 2.898, 24.266], [5.504, 8.103, 19.979], [3.285, 8.371, 16.949], [4.016, 0.348, 18.914], [9.074, 7.187, 15.659], [9.958, -0.005, 13.892], [9.805, 4.07, 12.108], [2.815, 2.183, 18.303], [8.024, -0.281, 16.462], [4.062, 0.113, 14.326], [8.932, 6.226, 10.564], [7.544, -0.485, 15.412], [10.071, 6.531, 12.846], [8.859, 1.738, 17.41], [4.885, 9.064, 18.346], [9.656, 8.87, 18.454], [5.922, 6.504, 18.82], [5.097, 3.827, 15.001], [9.525, 8.274, 15.169], [0.774, 9.229, 14.559], [1.227, 5.652, 15.702], [7.207, 3.348, 10.976], [1.652, 8.012, 15.854], [0.778, 1.34, 19.922], [7.43, 5.641, 17.55], [5.55, 2.717, 16.594], [7.972, 7.282, 16.333], [8.68, 0.882, 19.172]]}, "run_times": ["melt and quench of 2 cells with the learned potential PET-MAD, 64 runs (168 atoms): 2,251 to 5,944 s each on 4 vCPUs (AMD EPYC, Intel Xeon).", "r²SCAN relaxation, 119 runs (168 atoms): 182 to 920 s each on 16 vCPUs (AMD EPYC, Intel Xeon).", "HSE06 single point, 4 runs (168 atoms): 528 to 928 s each on 16 vCPUs (AMD EPYC, Intel Xeon)."]}